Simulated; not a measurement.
{"formula": "Na2In3GaBr6", "space_group": "C2/m", "property": "refractive index and optical absorption", "method": {"name": "r²SCAN+rVV10 by independent particles, moved to HSE06's gap, without excitons, local fields, phonons or spin–orbit coupling", "program": "dft", "known_error": "In our tests on 54 crystals with direct gaps over 1.2 eV, it missed the refractive index measured below the gap by 3% on average, while Abbe numbers were about a quarter too high, and absorption near the edge was often only half the measured."}, "notes": ["The onsets share the error of HSE06's gap. In our tests on 31 oxides and halides of Zn, Cd, Ga, In, Ge, Sn or Sb, HSE06's gap was nearly always narrower than the measured one, by 0.55 eV on average.", "Coordinates of k are in the reciprocal axes of the conventional cell.", "The remaining notes are on the crystal's structure and ground state.", "The gap of a halide in r²SCAN+rVV10 is typically 25 to 35% too narrow, by our tests."], "structure": {"cell": {"a": 19.667, "b": 4.334, "c": 9.079, "beta": 106.58}, "sites": [["Na", "4i", 0.3299, 0, 0.1687], ["In", "2a", 0, 0, 0], ["In", "4i", 0.335, 0, 0.6792], ["Ga", "2c", 0, 0, 0.5], ["Br", "4i", 0.1696, 0, 0.6028], ["Br", "4i", 0.1745, 0, 0.0604], ["Br", "4i", 0.4845, 0, 0.2541]], "relaxed_in": "r²SCAN+rVV10", "starting_structure": "a calculated one from the Alexandria database"}, "values": {"refractive_index_at_long_wavelengths": 2.22, "electronic_permittivity": 4.95, "refractive_index_at_589_nm": 2.44, "refractive_index_at_589_nm_by_polarisation": {"at 6° from a": 2.4, "along b": 2.45, "nearly perpendicular to the ab plane": 2.47}, "birefringence_at_long_wavelengths": 0.046, "birefringence_at_589_nm": 0.07, "abbe_number": null, "onset_of_direct_absorption_at_1_per_μm_eV": 2.28, "onset_above_band_gap_eV": 0.15, "onset_of_direct_absorption_at_10_per_μm_eV": 3.3, "direct_absorption_at_589_nm_per_μm": 0, "efficiency_of_an_ideal_solar_cell_0.5_μm_thick_by_direct_absorption_percent": 15.7}, "ground_state": {"method": "r²SCAN+rVV10", "program": "dft", "energy_above_hull_meV_per_atom": 82, "magnetic_order": "none"}, "notes_on_the_results": {"notes": ["Every transition is moved up by 0.40 eV, which makes the least direct gap 2.20 eV, as in HSE06. The band gap in HSE06 is 2.13 eV, and without phonons nothing is absorbed between the two.", "The transition across r²SCAN+rVV10's least direct gap, at the zone-boundary point k = (1, 0, 0), is allowed: its Kane energy 2|p|²/m is 1.10 eV, as a mean over polarisations.", "Some polarisation reaches 1 per μm at 2.23 eV, and at 2.61 eV all of them do, a spread of 0.37 eV. The first polarisation lies at 32° from c and the last at 8° from a, 83° apart.", "Up to 9 eV, the mean ε₂, smoothed by 0.1 eV, has a peak of 8.1 at 5.5 eV.", "The mean index rises by 0.1630 from 656 to 486 nm, for an Abbe number of 8.8, which doesn't count, since the crystal absorbs at or near those wavelengths.", "Sunlight (AM1.5G) offers 11.9 mA/cm² above the band gap of 2.13 eV, of which a film 500 nm thick on a mirror, with no reflection at its front, absorbs 9.3 by direct transitions. With only the radiative loss of a perfect absorber with that gap, a film's efficiency would be 15.7%."]}, "run_times": {"this_property": ["HSE06 single point with band energies (12 atoms, 36 k-points, bands at 2 k-points): 26 s on 16 vCPUs (Intel Xeon).", "r²SCAN+rVV10 single point with independent-particle optics (12 atoms, 60 k-points, 121 bands, k·p interpolation between the k-points): 71 s on 4 vCPUs (Intel Xeon).", "r²SCAN+rVV10 single point with independent-particle optics (12 atoms, 60 k-points, 1 k-point for the optics, 24 empty bands): 44 s on 4 vCPUs (Intel Xeon).", "Together these used 15 vCPU-minutes."]}}